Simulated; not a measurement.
{"material": "amorphous SiO₂/largely crystalline HfO₂ with an oxide layer of 75% Ga and 25% Al", "family": "dipole layers between amorphous silica and largely crystalline hafnia", "design": {"dopant": "Al", "codopant": "Ga", "share": 75}, "added_cations_1e14_per_cm2": {"Al": 1.81, "Ga": 5.44}, "method": "Learned potentials made this structure. NEP89 quenched the two films, and PET-MAD relaxed them, and then, with every mass set to 25 u, melted the middle of the stack at 5000 K, held it at 3200 K for 4.5 ps, cooled it to 1400 K in 9 ps and then to 100 K, and relaxed it. r²SCAN in our DFT code at 500 eV (PAW, Γ point, dipole correction) then relaxed it for up to 12 steps, towards 0.12 eV/Å. Atoms tagged 0 stayed where the potentials put them, and those tagged 2 moved as one body. The undoped stacks' and crystalline oxides' values were calculated beforehand in our DFT code, with the same PAW files. A threshold shift is the vacuum step of a blank, which is the same stack with a layer of HfO₂, less this stack's.", "check_against_measurements": {"summary": "This method missed its check against measured shifts twice. At first, against the stack with no layer, only three of La, Al, Y, Mg and Sc had the right sign, where four were asked. The blank was brought in after that, and Ti, Ta, Sr and three lanthanides were tried, the last with Y standing in for them in the melt. Differences between layers were then 0.32 V off (root mean square), where 0.25 was allowed and predicting no change gives 0.44. Against the blank, ten of the 11 shifts were too negative, and two of the three measured as positive weren't reproduced. The most negative shift was about twice the largest reported for it, and for the four new elements with negative measured shifts, differences were no better than predicting none. So the check supports a large change's direction, and not its size. Most measured doses are unknown, and two values are inferred from abstracts. The other elements, and the gap, thickness and energy, are unchecked.", "properties": {"threshold shift": {"bar": "missed, with differences between layers 0.32 V off, where 0.25 was allowed and predicting no change gives 0.44, and two of three measured positive shifts not reproduced", "least_change_taken_as_resolved": "0.75 V"}}}, "limits": "There is no silicon channel, gate metal or fixed charge, and the layer was put at the interface by hand. The potentials have no explicit long-range electrostatics. PET-MAD's energies favour large dipoles more than r²SCAN's do, so it probably exaggerates differences between layers. The slab's free faces can set its gap. The melt's height is fixed by an assumed volume for each oxide, which the added thickness mostly repeats.", "zero_of_the_shifts": "The blank only adds HfO₂ to HfO₂, which should shift nothing, yet its vacuum step lies 0.26 ± 0.05 V from that of the stack with no layer, for an unknown cause. So the zero of these shifts is unsure by about that much, and those from the blank were mostly more negative than the measured ones.", "cells": 128, "threshold_shift_V": {"mean": 0.098, "standard_error": 0.073}, "added_thickness_angstrom": {"mean": 2.044, "standard_error": 0.022}, "slab_gap_r2SCAN_plus_HSE06_opening_eV": {"mean": 4.928, "standard_error": 0.046}, "energy_per_cation_from_crystalline_oxide_eV": {"mean": 0.319, "standard_error": 0.031}, "single_cells_shifts_V": [-0.41, -0.14, 0.55, -0.74, -1.66, 1.88, 0.56, 0.34, -0.58, 0.49, 0.64, -1.46, -0.06, -0.2, 0.93, 0.38, -0.18, -0.69, 1.03, 0.42, -0.86, 0.28, 1.81, 0.31, -0.71, 1.65, 0.33, 1.15, -1.79, -0.2, 0.09, -1.42, -0.78, 0.79, 1.23, -1.45, -0.89, 0.95, 0.17, 0.38, 0.41, 0.69, 0.75, 0.14, -0.56, 1.42, 0.54, 0.3, 0.78, 1.07, 0.29, 0.94, -0.3, 0.24, 0.04, 0.13, 0.17, 0.46, -0.1, -0.86, 0.73, -0.76, -0.06, -0.21, 0.22, 0.43, 1.13, -1.73, 0.26, 0.47, -0.36, 0.01, -1.06, 0.66, 0.34, 0.33, 0.39, -0.57, 0.12, 0.37, -0.99, 0.92, 0.44, -0.8, -0.74, -0.85, -0.25, 1.87, -0.63, 0.6, -0.3, 0.68, 0.43, 0.55, 0.1, 0.83, -1.47, -0.05, -0.39, -1.54, -1.84, 0.52, 0.71, 0.08, 1.52, 0.57, -0.89, 0.84, 1.52, 0.65, 0.25, -1.07, 0.27, -0.28, 1.4, 1.1, -0.33, -0.65, -0.43, -0.24, 0.91, 0.4, 0.95, -0.33, -1.95, -0.1, 0.4, 0.69], "report": "Means over 128 cells, each ± its standard error. Learned potentials melted, quenched and relaxed them, and r²SCAN relaxed their middles further.\nThreshold shift from the blank: +0.10 ± 0.07 V. Single cells scatter by 0.83 V, with quartiles of −0.40, +0.26 and +0.64 V.\nThat is a dipole of +0.04 ± 0.03 D for each added cation, counted positive where the hafnia's side is positive.\nFrom the stack with no layer, the shift would be +0.36 ± 0.07 V. The check against measurements didn't settle which zero is better.\nFormal ionic charges on the same atoms, with no electronic screening, would give −0.38 ± 0.27 V from the blank.\nIn 4 of the cells, HSE06 at fixed atoms moves the shift by −0.03 ± 0.02 V. That isn't included.\nMeasured with Al alone, in other stacks: +40 mV for each 10¹⁴/cm² (Suarez-Segovia et al., IEEE Electron Device Letters), and +0.12 V for 0.56 nm of its oxide (Zheng et al., IEEE Transactions on Electron Devices, 2022).\nNo measured shift was compared for Ga.\nAl: effective coordination number 4.1, with Al–O bonds of 1.79 Å. Of its oxygens, 37% also bind Si and 57% Hf. Its depths have a standard deviation of 1.9 Å.\nGa: effective coordination number 4.0, with Ga–O bonds of 1.87 Å. Of its oxygens, 38% also bind Si and 59% Hf. Its depths have a standard deviation of 1.8 Å.\nAgainst the stack with no layer, Si–O–Si bridges change by −2.1 ± 0.2 a cell, and oxygens on just one Si by +4.2 ± 0.4. Against the blank, whose HfO₂ itself opens about two bridges, they change by −0.1 ± 0.2 and +0.1 ± 0.4.\nThickness added to the stack with no layer: +2.04 ± 0.02 Å. The melt was held 2.00 Å taller, by an assumed 27.6 Å³ for each added cation with its oxygen, so this thickness mostly repeats an input.\nGap of the whole slab: 4.93 ± 0.05 eV, against 5.09 in the blank. It is r²SCAN's mean of 3.81 eV, plus the 1.12 eV that HSE06 adds in 4 of the cells.\nIn r²SCAN the highest filled state lies 95% on O, with 23% in the two unmelted outer layers. In r²SCAN the lowest empty state lies 50% on O, 31% on Hf, 15% on Ga, with 33% in the two unmelted outer layers. A state's shares are as our DFT code divides it among the atoms, and another division would give other shares.\nEnergy to take in a cation from Al₂O₃ (space group 167, relaxed in r²SCAN in VASP) and Ga₂O₃ (space group 12, relaxed in r²SCAN in VASP): +0.32 ± 0.03 eV. It includes what the fast quench leaves in the glass.\nr²SCAN's root mean square force on the melted atoms was 0.17 eV/Å before it relaxed them. The largest force left in a cell has a median of 0.10 eV/Å, and is at most 1.74.", "run_times": ["melt and quench of 2 cells with the learned potential PET-MAD, 64 runs (164 atoms): 2,758 to 4,999 s each on 4 vCPUs (AMD EPYC, Intel Xeon).", "r²SCAN relaxation in our DFT code, 128 runs (164 atoms): 114 to 558 s each on 16 vCPUs (AMD EPYC, Intel Xeon).", "HSE06 single point in our DFT code, 4 runs (164 atoms): 427 to 525 s each on 16 vCPUs (AMD EPYC)."]}